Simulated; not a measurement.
{"formula": "CaSiO3", "space_group": "C2/c", "property": "point defect", "of": {"defect": "interstitial O"}, "method": {"name": "r²SCAN supercell at one k-point, searched from several starting structures in PBEsol, corrected for its size, and set against HSE06's band edges", "program": "VASP 6.6.1, with our DFT code for the band edges and the permittivity, and pydefect 0.10.1 for the correction", "known_error": "This sort of defect wasn't checked systematically, but donors' levels deeper than 0.1 eV were 0.4 eV from measured ones on average, and anion vacancies' 0.6 eV; formation energies were 0.5 eV off for Schottky and Frenkel pairs, nearly all in halides, and a like calculation of neutral oxygen vacancies was 0.8 eV off."}, "notes": ["Charges from +2 to −2 were calculated, in a supercell of 180 atoms whose images lie 11.8 Å apart. There, at one mean-value k-point, away from Γ, VASP relaxed 17 defect structures with PBEsol, and then, with r²SCAN, the best at each charge that the defect held. A relaxation stops, often at its first step in the second functional, once it is predicted to gain under 4 meV more in the first or 8 meV in the second, and that gain is counted. One that runs out of steps may have up to 50 meV left. The size correction (after Kumagai and Oba) uses a static permittivity of 7.6 to 10.1 by axis.", "Each charge's spin was chosen at a k-point that splits degenerate levels, and in PBEsol unless another came close there, so a higher one may be the true one. Only its likeliest places were calculated, so a lower one may have been missed. Only the nearest neighbours are listed, so longer bonds may be left out.", "The remaining notes are on the crystal's structure and ground state.", "A real form can lie above another if it is made at high pressure or temperature. DFT can also misrank two forms, as r²SCAN puts rutile above anatase, and hcp Co above bcc.", "The gap in r²SCAN is typically 20 to 30% too narrow, by our tests."], "caution": "Some of these results are doubtful; see the notes after them.", "values": {"stable_charges": null, "transition_levels": null, "formation_energy_with_fermi_level_at_valence_band_top_eV": null, "formation_energy_with_fermi_level_in_mid_gap_eV": null}, "structure": {"cell": {"a": 6.826, "b": 11.846, "c": 19.59, "beta": 90.65}, "sites": [["Ca", "4a", 0, 0, 0], ["Ca", "4e", 0, 0.0045, 0.25], ["Ca", "4e", 0, 0.3288, 0.25], ["Ca", "4e", 0, 0.6578, 0.25], ["Ca", "8f", 0.0111, 0.3355, 0.5004], ["Si", "8f", 0.0933, 0.1703, 0.6279], ["Si", "8f", 0.2016, 0.2027, 0.1222], ["Si", "8f", 0.2066, 0.4615, 0.1249], ["O", "8f", 0.0517, 0.0574, 0.8739], ["O", "8f", 0.0561, 0.2815, 0.8748], ["O", "8f", 0.1096, 0.3327, 0.1237], ["O", "8f", 0.1452, 0.1491, 0.1936], ["O", "8f", 0.1523, 0.1546, 0.0479], ["O", "8f", 0.1547, 0.4876, 0.6974], ["O", "8f", 0.1581, 0.4849, 0.5524], ["O", "8f", 0.1911, 0.1721, 0.7022], ["O", "8f", 0.2009, 0.1703, 0.5565]], "relaxed_in": "r²SCAN", "starting_structure": "a measured one from the Crystallography Open Database"}, "ground_state": {"method": "r²SCAN", "program": "our DFT code", "energy_above_hull_meV_per_atom": 17, "magnetic_order": "none"}, "notes_on_the_results": {"notes": ["The band edges are HSE06's, by our DFT code, 6.5 eV apart. Aligned by the mean electrostatic potential, HSE06's valence-band top lies 0.79 eV below r²SCAN's, and its conduction-band bottom 0.30 eV above r²SCAN's, whose gap is 5.45 eV with the supercell's settings. Unless it is said below, a deep level stays put while those edges move, so its depth changes by that edge's shift.", "The defect's levels aren't settled, since at a charge of −2 a run didn't finish or didn't settle.", "The study goes on without counting those runs of the defect, so none of the numbers below is settled. As the Fermi level rises through the gap, the defect's charge goes from +2 to +1, then 0, then −2. (+2/+1) lies 0.14 eV above the valence-band top and 6.39 eV below the conduction-band bottom. (+1/0) lies 1.03 eV above the valence-band top and 5.51 eV below the conduction-band bottom. (0/−2) lies 2.74 eV above the valence-band top and 3.80 eV below the conduction-band bottom. It takes more than one electron at once (negative U), and there the charge −1 lies 0.52 eV higher.", "At a charge of −2, it has 2 Si at 1.65 to 1.78 Å, and one Si atom has moved 0.9 Å towards it. At a charge of 0, it has 1 O at 1.53 Å. At a charge of +1, with one unpaired electron and 52% of the atoms' spin on one O, it has 1 O at 1.40 Å. At a charge of +2, it has 1 O at 1.42 Å.", "Formation energy, not settled: 1.49 eV with the Fermi level in mid-gap (1.39 eV at the valence-band top and −5.04 eV at the conduction-band bottom), under the conditions of growth that favour the defect most, with a chemical potential, counted from the element at 0 K, of −1.10 eV for O, in equilibrium with O₂ gas at 1000 K and 1 bar. Under the conditions that favour it least, it costs 3.51 eV more. Where the energy is below zero, the defect would form until it had moved the Fermi level.", "At a charge of +1 the defect can capture an electron from the conduction-band bottom, which frees 5.51 eV. Its luminescence isn't settled, since its levels aren't, so these numbers are only for information. The atoms then move, by 3.3 amu^½ Å in mass-weighted distance, and give 1.64 eV to phonons, so the emission peaks at 3.87 eV. Of that relaxation, 0.35 eV is the correction for the cell's size, mostly for the ions' polarisation beyond it. The motion and its forces are only those within the cell. By the forces that set off that motion, the phonons' mean energy is 78 meV, and so the Huang–Rhys factor is 21. That makes the band 0.84 eV wide at half its height in the cold, and 0.88 eV at 300 K. The two states' parabolas cross 2.3 eV up, which is the classical barrier to capture without light. Any error in HSE06's gap passes into these energies.", "At a charge of −2 at least one starting structure didn't settle, or rearranged the whole cell, and is left out. That near the valence-band top, and at so high a charge, (+2/+1) may not lie in the gap at all, given the error of the correction for the cell's size.", "The remaining notes are on the crystal's structure and ground state.", "The crystal lies 17 meV per atom above another structure of this formula, a measured one (COD 9005777) in space group P-1."]}, "run_times": {"this_property": ["Our DFT code, r²SCAN single point (60 atoms, 12 k-points): 9 s on 16 vCPUs (AMD EPYC).", "Our DFT code, HSE06 single point (60 atoms, 9 k-points): 1.7 min on 32 vCPUs (AMD EPYC).", "Our DFT code, r²SCAN single point with band energies (60 atoms, 30 k-points, bands at 4 k-points): 29 s on 16 vCPUs (AMD EPYC).", "Our DFT code, r²SCAN DFPT Γ-point phonons, permittivity and Born charges with their ground state (60 atoms, 12 k-points, further k-points of its own for the field's response): 4.5 min on 16 vCPUs (AMD EPYC).", "pydefect, finite-size charge corrections, 16 runs: 2 to 5 s each on 4 vCPUs (AMD EPYC), summing to 51 s.", "Its runs, timed or not, include those on the perfect crystal, and any on an element, but not those behind its hull of competing phases."]}}